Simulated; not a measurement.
{"material": "amorphous TiO₂", "defect": "interstitial Ag", "method": "These results are calculated by density functional theory, in the hybrid HSE06 unless a key names another functional. The film is modelled by 6 periodic cells, with no surface, which were chosen from 8 for a low energy and a wide gap. First the learned potential PET-MAD-S 1.6 quenched them from the melt at about 50 K/ps, with springs to keep hot anions from pairing. r²SCAN then aged each by keeping whichever of over 100 local disturbances lowered it, and r²SCAN+rVV10 relaxed it to zero stress. Plain r²SCAN then relaxed its atoms once more. Each site is a random hollow of a cell. The film only relaxes about the defect, and isn't melted or annealed with it, so an impurity that was there during growth may be bonded otherwise. The search can move the defect by a bond or more, and to another place at each charge. Our plane-wave PAW DFT code relaxed each charge at fixed volume and spin, first in r²SCAN (500 eV) from distorted starts and from the neighbouring charges' structures, and then in HSE06 (450 eV) from the best of those, and at some sites also from the bond that two holes make in the cell with nothing added, at Γ. Spin–orbit coupling and zero-point motion are left out. Charged cells have Kumagai and Oba's correction, and vertical levels that of Gake et al., both in our own code, with the film's dielectric constants from perturbation theory in r²SCAN, at Γ in one to three of its cells. A carrier that is trapped away from the defect gets a point charge of its own, even in a neutral cell. Where such a neutral has one pair and no spin, the defect's point charge is shifted by the dipole of the ions' moves. With a distant carrier the correction is rough, and can be off by more than the error stated below.", "known_error": "In our tests, mostly on vacancies, H and main-group guests in oxides and nitrides, a site's thermodynamic level in HSE06 moved by 0.05 eV in VASP at the same structures (root mean square), by 0.2 in a cell four times as large, and by 0.2 with 60% more starts, which moved a mean of six sites by 0.1. Most hardly moved, and a few by 1 eV or more. Those starts moved HSE06's vertical levels by 0.4 eV, and formation energies in both HSE06 and r²SCAN by 0.2, apart from two sites in Si₃N₄. Where we compared them, HSE06's gaps of such cells lay from about 1.5 eV under measured ones (SiO₂ and AlN) to about 1 over (Nb₂O₅), so whether a level near an edge is in a real film's gap isn't settled.", "check_against_measurements": "In HSE06, eleven vertical levels in amorphous oxides were 0.9 eV from measured absorption, photoemission and detrapping energies (root mean square), which misses our bar of 0.6, though an absorption also has the attraction that these leave out. The error in a change was 1.2 eV, against 2.1 for predicting none. HSE06's thermodynamic levels in two silicate glasses failed against redox potentials in melts: under 80% of pairs were in order, and changes were worse than predicting none. A melt compensates each charge and these cells don't, and the errors follow the defect's charge, by about 1 eV for each unit.", "definitions": "A level is the Fermi level at which two relaxed charges are equal in energy, whatever barrier lies between them. A vertical level keeps the atoms of its first charge, and has no attraction between electron and hole. Each method's edges are its own highest filled and lowest empty levels of the same cell with nothing added. They can be tail states, and they and the film's own traps can lie on the miscoordinated atoms that a fast quench leaves. U is the level at which a charge gains an electron less that at which it loses one. It is given only at sites where every carrier is on or beside the defect, and the spin on the Ag changes in both steps with no bond between anions made or broken, so its mean needn't be the difference of the mean levels. A carrier counts as spread if under about half of it lies in a sphere of 15 atoms' volume. So small a cell can't hold a shallow, hydrogen-like state. A state with no unpaired electron is spin-restricted. Some vertical levels' final states were also tried with two unpaired electrons, of parallel or opposed spins, and the lowest that is on or beside the defect counts. Each method has its own state of each charge, which is the lowest that it found before any correction, except that one with a spread carrier has to be 0.7 eV lower to count, and one with a carrier trapped elsewhere 0.5 eV. Charges that weren't tried can be lower, as the film itself can trap further carriers. A bond is any contact within 0.45 Å of the covalent radii's sum that no third atom bridges at over 80°. But two cations, or two anions, that have two N or O neighbours in common count as bonded only if they share a filled orbital near the gap. Formation energies have the Fermi level at the method's own valence edge, and exchange atoms with fcc Ag. They leave out what the glass itself gained, where undoing the defect shows a gain. If the Ag held all the change, its formal valence would be the charge.", "charges_tried": ["+3", "+2", "+1", "0", "−1"], "sites": 6, "levels": [{"charges": "+3/+2", "above_valence_edge_in_hse06_ev": null, "below_conduction_edge_in_hse06_ev": null, "above_valence_edge_by_site_in_hse06_ev": [null, 1.99, 1.3, 2.29, 1.95, 2.38], "above_valence_edge_where_all_carriers_are_on_or_beside_the_defect_in_hse06_ev": null, "above_valence_edge_in_r2scan_ev": null, "notes_on_hse06": ["At 4 of the 6 sites a carrier lies mainly on the film's atoms beyond the defect's first neighbours at charge +3, in a trap that the film has anyway or that the defect made.", "At 1 of the 6 sites there is no value, as at charge +3 two holes may do better in the bond that they make in the cell with nothing added, which the search didn't settle."]}, {"charges": "+2/+1", "above_valence_edge_in_hse06_ev": {"mean": 1.19, "standard_deviation": 0.18, "sites": 6}, "below_conduction_edge_in_hse06_ev": {"mean": 3.05, "standard_deviation": 0.16, "sites": 6}, "above_valence_edge_by_site_in_hse06_ev": [1.27, 1.21, 1.43, 0.97, 1.26, 0.99], "above_valence_edge_in_r2scan_ev": {"mean": 0.64, "standard_deviation": 0.15, "sites": 6}}, {"charges": "+1/0", "above_valence_edge_in_hse06_ev": {"mean": 3.61, "standard_deviation": 0.11, "sites": 6}, "below_conduction_edge_in_hse06_ev": {"mean": 0.63, "standard_deviation": 0.14, "sites": 6}, "above_valence_edge_by_site_in_hse06_ev": [3.49, 3.52, 3.61, 3.79, 3.56, 3.7], "above_valence_edge_where_all_carriers_are_on_or_beside_the_defect_in_hse06_ev": {"mean": 3.74, "standard_deviation": 0.06, "sites": 2}, "above_valence_edge_in_r2scan_ev": {"mean": 2.87, "standard_deviation": 0.04, "sites": 6}, "notes_on_hse06": ["At 4 of the 6 sites a carrier lies mainly on the film's atoms beyond the defect's first neighbours at charge 0, in a trap that the film has anyway or that the defect made.", "At 2 of the 6 sites the spin changes on the atoms beside the Ag, and hardly on the Ag itself."]}, {"charges": "0/−1", "above_valence_edge_in_hse06_ev": {"mean": 3.59, "standard_deviation": 0.19, "sites": 6}, "below_conduction_edge_in_hse06_ev": {"mean": 0.65, "standard_deviation": 0.19, "sites": 6}, "above_valence_edge_by_site_in_hse06_ev": [3.66, 3.7, 3.72, 3.22, 3.73, 3.54], "above_valence_edge_in_r2scan_ev": {"mean": 2.95, "standard_deviation": 0.06, "sites": 6}, "notes_on_hse06": ["At 4 of the 6 sites a carrier lies mainly on the film's atoms beyond the defect's first neighbours at charge 0 and −1, in a trap that the film has anyway or that the defect made.", "At 2 of the 6 sites a carrier lies mainly on the film's atoms beyond the defect's first neighbours at charge −1, in a trap that the film has anyway or that the defect made."]}, {"charges": "+3/+1", "above_valence_edge_in_hse06_ev": null, "below_conduction_edge_in_hse06_ev": null, "above_valence_edge_by_site_in_hse06_ev": [null, 1.6, 1.36, 1.63, 1.61, 1.69], "above_valence_edge_where_all_carriers_are_on_or_beside_the_defect_in_hse06_ev": null, "above_valence_edge_in_r2scan_ev": null, "notes_on_hse06": ["At 4 of the 6 sites a carrier lies mainly on the film's atoms beyond the defect's first neighbours at charge +3, in a trap that the film has anyway or that the defect made.", "At 1 of the 6 sites there is no value, as at charge +3 two holes may do better in the bond that they make in the cell with nothing added, which the search didn't settle."]}, {"charges": "+1/−1", "above_valence_edge_in_hse06_ev": {"mean": 3.6, "standard_deviation": 0.06, "sites": 6}, "below_conduction_edge_in_hse06_ev": {"mean": 0.64, "standard_deviation": 0.07, "sites": 6}, "above_valence_edge_by_site_in_hse06_ev": [3.58, 3.61, 3.66, 3.51, 3.64, 3.62], "above_valence_edge_in_r2scan_ev": {"mean": 2.91, "standard_deviation": 0.03, "sites": 6}, "notes_on_hse06": ["At all 6 sites a carrier lies mainly on the film's atoms beyond the defect's first neighbours at charge −1, in a trap that the film has anyway or that the defect made."]}], "vertical_levels": [{"from_charge": "+3", "to_charge": "+2", "above_valence_edge_in_hse06_ev": null, "below_conduction_edge_in_hse06_ev": null, "above_valence_edge_by_site_in_hse06_ev": [null, null, 2.51, null, null, null], "notes_on_hse06": ["At 5 of the 6 sites there is no value, as a carrier lay away from the defect, the orbital nearest the gap wasn't the defect's, the changed state wasn't found on it, a calculation failed, or a relaxed state is in doubt. Any mean leaves such sites out."]}, {"from_charge": "+2", "to_charge": "+3", "above_valence_edge_in_hse06_ev": {"mean": -0.1, "standard_deviation": 0.15, "sites": 6}, "below_conduction_edge_in_hse06_ev": {"mean": 4.34, "standard_deviation": 0.13, "sites": 6}, "above_valence_edge_by_site_in_hse06_ev": [-0.19, -0.07, 0.13, 0.01, -0.25, -0.21], "notes_on_hse06": ["At 4 of the 6 sites it lies within the valence band."]}, {"from_charge": "+2", "to_charge": "+1", "above_valence_edge_in_hse06_ev": {"mean": 2.35, "standard_deviation": 0.19, "sites": 6}, "below_conduction_edge_in_hse06_ev": {"mean": 1.89, "standard_deviation": 0.19, "sites": 6}, "above_valence_edge_by_site_in_hse06_ev": [2.3, 2.16, 2.7, 2.43, 2.27, 2.23]}, {"from_charge": "+1", "to_charge": "+2", "above_valence_edge_in_hse06_ev": {"mean": 0.18, "standard_deviation": 0.17, "sites": 6}, "below_conduction_edge_in_hse06_ev": {"mean": 4.06, "standard_deviation": 0.15, "sites": 6}, "above_valence_edge_by_site_in_hse06_ev": [0.26, 0.29, 0.37, -0.07, 0.26, 0.0], "notes_on_hse06": ["At 1 of the 6 sites it lies within the valence band."]}, {"from_charge": "0", "to_charge": "+1", "above_valence_edge_in_hse06_ev": {"mean": 2.76, "standard_deviation": 0.12, "sites": 2}, "below_conduction_edge_in_hse06_ev": {"mean": 1.45, "standard_deviation": 0.09, "sites": 2}, "above_valence_edge_by_site_in_hse06_ev": [null, null, null, 2.85, null, 2.67], "notes_on_hse06": ["At 4 of the 6 sites there is no value, as a carrier lay away from the defect, the orbital nearest the gap wasn't the defect's, the changed state wasn't found on it, or a calculation failed. Any mean leaves such sites out."]}], "u_by_charge_in_hse06_ev": {"+2": null}, "states_in_hse06": [{"charge": "+3", "sites_by_where_its_carriers_lie": null, "sites_where_it_is_the_lowest_of_the_charges_tried_somewhere_in_the_gap": 5, "sites_where_the_lowest_charge_is_unknown_as_one_has_no_energy": 1, "sites_by_unpaired_electrons": null, "sites_with_a_new_bond_between_anions": null, "bonds_of_the_added_Ag": null, "formation_energy_in_r2scan_ev": null}, {"charge": "+2", "sites_by_where_its_carriers_lie": {"on or beside the defect": 6}, "sites_where_it_is_the_lowest_of_the_charges_tried_somewhere_in_the_gap": 1, "sites_where_the_lowest_charge_is_unknown_as_one_has_no_energy": 1, "sites_by_unpaired_electrons": {"1": 6}, "sites_by_element_with_most_spin": {"Ag": 6}, "spin_on_the_added_Ag_where_the_state_has_unpaired_electrons": {"mean": 0.47, "standard_deviation": 0.02, "sites": 6}, "bonds_of_the_added_Ag": {"O": {"mean_number": 4.7, "mean_length_angstrom": 2.21}}, "formation_energy_in_r2scan_ev": {"mean": -1.41, "standard_deviation": 0.67, "sites": 6}}, {"charge": "+1", "sites_by_where_its_carriers_lie": {"on or beside the defect": 6}, "sites_where_it_is_the_lowest_of_the_charges_tried_somewhere_in_the_gap": 5, "sites_where_the_lowest_charge_is_unknown_as_one_has_no_energy": 1, "sites_by_unpaired_electrons": {"0": 6}, "bonds_of_the_added_Ag": {"O": {"mean_number": 4.5, "mean_length_angstrom": 2.34}, "Ti": {"mean_number": 0.2, "mean_length_angstrom": 2.69}}, "formation_energy_in_r2scan_ev": {"mean": -0.77, "standard_deviation": 0.61, "sites": 6}}, {"charge": "0", "sites_by_where_its_carriers_lie": {"some trapped elsewhere in the film": 4, "on or beside the defect": 2}, "sites_where_it_is_the_lowest_of_the_charges_tried_somewhere_in_the_gap": 3, "sites_where_the_lowest_charge_is_unknown_as_one_has_no_energy": 1, "sites_by_unpaired_electrons": {"1": 6}, "sites_by_element_with_most_spin": {"Ti": 6}, "the_guests_spin_and_bonds_are_of": "the 2 of these sites with no carrier elsewhere", "spin_on_the_added_Ag_where_the_state_has_unpaired_electrons": {"mean": 0.02, "standard_deviation": 0.02, "sites": 2}, "bonds_of_the_added_Ag": {"O": {"mean_number": 5.5, "mean_length_angstrom": 2.4}, "Ti": {"mean_number": 0.5, "mean_length_angstrom": 2.79}}, "formation_energy_in_r2scan_ev": {"mean": 2.1, "standard_deviation": 0.61, "sites": 6}}, {"charge": "−1", "sites_by_where_its_carriers_lie": {"some trapped elsewhere in the film": 6}, "sites_where_it_is_the_lowest_of_the_charges_tried_somewhere_in_the_gap": 5, "sites_where_the_lowest_charge_is_unknown_as_one_has_no_energy": 1, "sites_by_unpaired_electrons": {"2": 6}, "sites_by_element_with_most_spin": {"Ti": 6}, "spin_on_the_added_Ag_where_the_state_has_unpaired_electrons": {"mean": 0.0, "standard_deviation": 0.0, "sites": 6}, "bonds_of_the_added_Ag": {"O": {"mean_number": 4.5, "mean_length_angstrom": 2.34}, "Ti": {"mean_number": 0.2, "mean_length_angstrom": 2.68}}, "formation_energy_in_r2scan_ev": {"mean": 5.06, "standard_deviation": 0.57, "sites": 6}}], "film": {"cells": 6, "atoms_in_a_cell": {"O": 72, "Ti": 36}, "atoms_of_all_its_cells_by_number_of_bonds_in_r2scan": {"O": {"2": 92, "3": 292, "4": 48}, "Ti": {"4": 3, "5": 57, "6": 137, "7": 19}}, "density_in_r2scan_rvv10_g_per_cm3": 3.85, "static_dielectric_constant_in_r2scan": 33.0, "electronic_dielectric_constant_in_r2scan": 5.6, "gap_in_hse06_ev": 4.24, "gap_in_r2scan_ev": 2.98, "cells_found_to_trap_one_hole_stably_with_nothing_added_in_hse06": "6 of 6", "level_of_that_hole_above_valence_edge_in_hse06_ev": {"mean": 1.12, "standard_deviation": 0.08, "sites": 6}, "cells_found_to_trap_one_electron_stably_with_nothing_added_in_hse06": "6 of 6", "level_of_that_electron_above_valence_edge_in_hse06_ev": {"mean": 3.54, "standard_deviation": 0.08, "sites": 6}}, "run_times": ["a batch of r²SCAN relaxations in our DFT code, 156 runs (108 to 109 atoms): 12 to 741 s each on 16 vCPUs (AMD EPYC, Intel Xeon).", "a batch of HSE06 relaxations in our DFT code, 55 runs (108 to 109 atoms): 41 to 1,672 s each on 16 vCPUs (AMD EPYC, Intel Xeon).", "a batch of HSE06 single points in our DFT code, 6 runs (109 atoms): 225 to 311 s each on 16 vCPUs (AMD EPYC).", "a further HSE06 relaxation in our DFT code, 8 runs (109 atoms): 60 to 1,057 s each on 16 vCPUs (Intel Xeon).", "a further r²SCAN relaxation in our DFT code, 7 runs (109 atoms): 27 to 60 s each on 16 vCPUs (Intel Xeon).", "a further HSE06 single point in our DFT code (109 atoms): 329 s on 8 vCPUs (Intel Xeon).", "a further HSE06 single point in our DFT code, with no result (109 atoms): 3 s on 8 vCPUs (Intel Xeon).", "a further HSE06 single point in our DFT code (109 atoms): 145 s on 16 vCPUs (Intel Xeon)."]}